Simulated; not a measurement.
{"formula": "Ba2SrIr", "space_group": "Immm", "property": "electric field gradients and quadrupole couplings", "method": {"name": "r²SCAN+rVV10", "program": "our DFT code", "known_error": "In our tests on 74 crystals, 83 quadrupole couplings of various elements lay typically 10% from the measured ones, and within 25% four times in five, though small ones can be far off."}, "notes": ["The gradients are for atoms at rest. Vzz is the tensor's principal value of largest size. A coupling is the size of eQVzz/h, for the isotope's tabulated quadrupole moment Q (Stone, IAEA, INDC(NDS)-0833, 2021). The gradients are calculated with harder PAW data than usual, which can change the gradients at elements other than Ir by about a tenth.", "Spin–orbit coupling is left out, which can move the gradients at and beside Ir. In our tests it moved some heavy elements' by next to nothing, and Bi's in Bi₂Se₃ by over half.", "The gradient at Ir is less sure than the known error says. In our repeats of gradients over 0.3 × 10²¹ V/m² that passed our other checks, our DFT code's and VASP's sizes differed by over a quarter at 17 of 48 sites of Ni and 12 of 44 of Ir, against 4% of all others."], "caution": "Some of these results are doubtful; see the notes after them.", "values": {"sites": {"Ba": {"Vzz_1e21_V_per_m2": -3.15, "asymmetry": 0.42, "isotope": "137Ba", "quadrupole_coupling_size_MHz": 18.0, "highest_NQR_line_MHz": 9.26}, "Sr": {"Vzz_1e21_V_per_m2": -9.26, "asymmetry": 0.01, "isotope": "87Sr", "quadrupole_coupling_size_MHz": 68.3, "highest_NQR_line_MHz": 11.4}}}, "structure": {"cell": {"a": 4.505, "b": 6.011, "c": 13.366}, "sites": [["Ba", "4i", 0, 0, 0.3511], ["Sr", "2a", 0, 0, 0], ["Ir", "2d", 0.5, 0, 0.5]], "relaxed_in": "r²SCAN+rVV10", "starting_structure": "a calculated one from the Alexandria database"}, "ground_state": {"method": "r²SCAN+rVV10", "program": "our DFT code", "energy_above_hull_meV_per_atom": 30, "magnetic_order": "none"}, "notes_on_the_results": {"notes": ["By Löwdin's projections, Ir's d orbitals hold 8.36 electrons, and dxy + dx²−y² − (dxz + dyz)/2 − dz² is +0.04, with z along the axis of Vzz. These counts move charge from anions to cations, so they compare only between sites with like neighbours, and to about 0.03 electron. A positive imbalance makes Vzz more positive, but uneven p orbitals, which aren't counted, often outweigh it.", "At Ba and Sr, a coarser mesh of k-points may change the gradient by up to a quarter, or by 0.04 × 10²¹ V/m² where it is small."]}, "run_times": {"this_property": ["Our DFT code, r²SCAN+rVV10 single point with electric field gradients, 2 runs (4 atoms, 800 eV cutoff): 44 s (2,592 k-points) and 2.0 min (6,000 k-points) on 16 vCPUs (AMD EPYC).", "Our DFT code, r²SCAN+rVV10 single point (4 atoms, 1,125 k-points): 12 s on 16 vCPUs (AMD EPYC).", "Together these used 47 vCPU-minutes."]}}